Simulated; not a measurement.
{"formula": "ZnCo2Cl6", "space_group": "C2/c", "property": "effective masses", "method": {"name": "r²SCAN+U+rVV10 without spin–orbit coupling or phonons, as the bare bands' conductivity masses, averaged over each edge's carriers at 300 K", "program": "The DFT code and BoltzTraP2 26.3.1"}, "notes": ["A carrier's mass is the harmonic mean over directions.", "The distance to the next band is the least at one k-point, among the states within 0.1 eV of the edge.", "The moments are held in their order, which a real crystal may have lost at 300 K. Another order, even of nearly the same energy, can halve or double a heavy mass.", "Values are capped at 50 mₑ. A heavier mass is only rough, and the interpolation's noise can make it far too light.", "These masses can depend strongly on the U, and with the same U two codes differed by a quarter in one of our tests. Real carriers in such a crystal may hop as small polarons, which are left out.", "Coordinates of k are in the reciprocal axes of the conventional cell.", "The remaining notes are on the crystal's structure and ground state.", "In our tests on five chlorides and bromides, the gap in r²SCAN with a U was up to 1.5 eV too narrow.", "r²SCAN+U+rVV10 can choose the wrong magnetic order, or give one to a crystal that really has none."], "caution": "Some of these results are doubtful; see the notes after them.", "structure": {"cell": {"a": 12.886, "b": 13.092, "c": 5.854, "beta": 116.8}, "sites": [["Zn", "4e", 0, 0.1855, 0.25], ["Co", "8f", 0.1972, 0.4157, 0.3276], ["Cl", "8f", 0.1135, 0.0886, 0.5976], ["Cl", "8f", 0.1191, 0.2666, 0.1192], ["Cl", "8f", 0.1398, 0.4262, 0.6436]], "relaxed_in": "r²SCAN+U+rVV10 (U = 2.3 eV on Co)", "starting_structure": "a calculated one from the Alexandria database"}, "values": {"electron_mass_mₑ": 43, "electron_masses_by_direction_mₑ": {"at 10° from a": 20, "at 10° from the normal to the ab plane": "over 50", "along b": "over 50"}, "electron_density_of_states_mass_mₑ": 26, "effective_density_of_conduction_states_at_300_K_per_cm3": 3.3e+21, "conduction_bottom_at": "near k = (0.72, 0, −0.22)", "distance_to_the_next_conduction_band_of_its_spin_eV": 0.0, "hole_mass_mₑ": 5.4, "hole_masses_by_direction_mₑ": {"along a": 4.4, "along b": 5.0, "normal to the ab plane": 7.9}, "hole_density_of_states_mass_mₑ": 6.6, "effective_density_of_valence_states_at_300_K_per_cm3": 4.3e+20, "valence_top_at": "near k = (0.72, 0, −0.22)", "distance_to_the_next_valence_band_of_its_spin_eV": 0.03}, "ground_state": {"method": "r²SCAN+U+rVV10", "program": "dft", "energy_above_hull_meV_per_atom": 62, "magnetic_order": "antiferromagnetic"}, "notes_on_the_results": {"notes": ["Electrons, whose edge lies at a point near k = (0.72, 0, −0.22): 20.3 mₑ at 10° from a, 60 at 10° from the normal to the ab plane and 300 along b, with a harmonic mean of 43.3. Their density-of-states mass, with all bands and valleys, is 25.7 mₑ. At the edge's own wavevector, the next band of its spin lies 0.04 eV higher. Among the states within 0.1 eV of the edge, that vertical distance falls to zero.", "The remaining notes are on the crystal's structure and ground state.", "The crystal's relaxation moved far from the starting structure."], "on_the_method": {"known_error": "We have no test on magnets or on bands as narrow as its electrons' and holes', whose masses depend strongly on the functional and the U, and whose real carriers often hop as small polarons."}}, "run_times": {"this_property": ["r²SCAN+U+rVV10 single point with band energies, 5 runs (18 atoms, 90 k-points, spin-polarised): from 41 s (bands at 2 k-points) to 4.3 min (bands at 278 k-points) on 16 vCPUs (Intel Xeon), summing to 14 min.", "BoltzTraP2, band interpolation and Boltzmann transport (18 atoms, 24 bands, 284 irreducible k-points): 6 s on 4 vCPUs (Intel Xeon).", "Together these used 3.8 vCPU-hours."]}}